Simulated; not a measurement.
{"formula": "Ca2Au2In", "space_group": "Immm", "property": "optical response and colour of a metal", "method": {"name": "r²SCAN", "program": "dft", "known_error": "In our tests on 21 metals, its reflectance near 633 nm missed the measured one by 4 percentage points in the median, but by 19 to 28 in copper, TiN and AuAl₂, and in an earlier test by 38 in VN."}, "notes": ["The spectrum is that of independent particles, without local fields or spin–orbit coupling. The free electrons' damping isn't calculated, but taken as 0.1 eV. The transitions between bands are smeared by 0.1 eV, and their lifetimes, which would smooth peaks and dips, are left out.", "A reflectance is a flat surface's at normal incidence, and the colour is that of its mirror reflection in daylight. They and ε are means over polarisations. The film is free-standing and has that mean ε, and the sunlight is AM1.5G. The sphere is far smaller than the wavelength, and a value for a range is a mean over photon energy.", "r²SCAN puts the filled d bands of Au too high, so any transitions from them begin too low, in a true metal by some tenths of an eV.", "The lowest plasmon is taken as the first energy at which ε₁ rises through zero with an ε₂ under 2, or under 5 if that zero is sharp. The strongest peak of energy loss can lie far higher. Over 8 eV ε₁ often grazes zero, so the plasmon can be many eV wide, and another zero could have counted. Its energy hasn't been tested against measurement."], "structure": {"cell": {"a": 4.428, "b": 6.338, "c": 8.778}, "sites": [["Ca", "4i", 0, 0, 0.2963], ["Au", "4g", 0, 0.2818, 0], ["In", "2b", 0, 0.5, 0.5]], "relaxed_in": "r²SCAN", "starting_structure": "a calculated one from the Alexandria database"}, "values": {"unscreened_plasma_energy_of_free_electrons_eV": 4.77, "least_unscreened_plasma_energy_over_polarisations_eV": 3.64, "polarisation_of_plasmon_and_onset": "along a", "lowest_plasmon_eV": 11.23, "interband_onset_eV": null, "reflectance_percent": {"450 nm": 62, "550 nm": 71, "633 nm": 74, "650 nm": 74}, "permittivity_at_633_nm": {"ε1": -15, "ε2": 7.7}, "interband_ε2": {"0.5 eV": 71, "0.75 eV": 63, "1 eV": 52, "1.25 eV": 34, "1.5 eV": 21, "2 eV": 7.0, "3 eV": 4.4, "5 eV": 5.4}, "plasmonic_quality_−ε1/ε2_at_633_nm": 1.9, "colour_CIELAB": {"L*": 87, "a*": -1, "b*": 8, "C*": 8}, "sunlight_absorbed_by_an_opaque_piece_percent": 27, "daylight_through_a_10_nm_film_percent": 45, "width_of_hyperbolic_range_eV": 0.0, "absorption_of_a_small_sphere_in_water_um2_per_um3": {"400 to 700 nm": 34, "700 to 1350 nm": 4.2}, "mean_interband_ε2_from_800_to_2500_nm": 48}, "ground_state": {"method": "r²SCAN", "program": "dft", "energy_above_hull_meV_per_atom": 39, "magnetic_order": "none"}, "notes_on_the_results": {"notes": ["The free electrons' plasma energy is 4.77 eV (5.6 along a, 4.9 along b and 3.6 along c). The plasmon is given for light polarised along a, where the crystal conducts best. That polarisation's ε₁ first rises through zero at 3.79 eV, but with an ε₂ of 2.9 that is too damped to count as a plasmon. With such a loss a zero counts only if its width is under a fifth of its energy, and this one's width is 1.74 eV. The lowest zero that is sharp, or has little loss, is the plasmon at 11.23 eV.", "Up to 8 eV, the mean ε₂ of the transitions between bands has local peaks of 71 at 0.5 eV and 5.7 at 4.9 eV. For light polarised along a, the ε₂ of the transitions between bands is already over 1 at 0.3 eV, the lowest energy that is looked at, so no onset is given. A clear window, in which it stays under 1 just above the plasmon, is looked for only where the plasmon lies under 5 eV.", "At 633 nm, by axis, ε is −19 + 6.9i along a, −22 + 8.8i along b and −3.1 + 7.4i along c. Depending on the polarisation, it reflects 86% along a, 86% along b and 48% along c, a contrast of 38 points.", "Between 0.5 and 5 eV, a small sphere of it in water absorbs with its most prominent peak at 3.36 eV, where its cross-section for each volume is 93 μm² per μm³ and ε is −2.4 + 2.5i for the polarisation that absorbs most. The sphere's plasmon needs ε₁ near −3.5 and a small ε₂.", "From 4.73 eV to 5.69 eV, ε₁ is negative for one polarisation and positive for another, and that is the widest of several such stretches. But to count as hyperbolic it has to be larger in size than ε₂ in both, and no such range is 0.05 eV wide. Within that stretch it comes nearest at 5.28 eV, where ε is −0.78 + 4.8i along a, −2.1 + 4.7i along b and 3.2 + 7.1i along c.", "The remaining notes are on the crystal's structure and ground state.", "Another structure of this formula, one from Alexandria in space group P4/mbm, lies 7 meV per atom below the crystal."]}, "run_times": {"this_property": ["r²SCAN single point with independent-particle optics (5 atoms, 576 k-points, 288-point k-mesh for the optics, 82 bands, k·p interpolation between the k-points): 53 s on 4 vCPUs (AMD EPYC)."]}}